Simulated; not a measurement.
{"title": "an adsorbed RhF₃ taking F from the terrace, and leaving as RhF₄, on Rh(111) with 1 F on the cell's terrace", "sort": "a metal adatom's uptake of a ligand, and its desorption", "process": "chemical etching, by neutral molecules or atoms in a vacuum, with no ions, light or solvent", "equation": "*RhF₃ + *F → RhF₄(g)", "notation": "A star marks an atom or group that is bound to the metal, and (g) one molecule in the gas. The adatom is written with every ligand that touches it, whether or not that also touches the terrace.", "surface": "Rh(111), with one Rh adatom as *RhF₃, and 1 further F on the terrace in each cell (1.0 per nm²). A learned potential relaxed 240 arrangements, and DFT 3 of the lowest that have just those ligands on the adatom, a further F near it and a whole terrace. The lowest that kept those ligands and the terrace in DFT began the search for paths. But the energies count from a form that r²SCAN+rVV10 puts about 0.16 eV lower. It came from a later check, which compared the minima that DFT had already met with any new ones that a learned potential proposed and DFT relaxed, with the further F at any distance. Another may be lower still.", "series": [{"series": "A metal's adatom takes a ligand from the terrace and desorbs (the element that it takes: F; the atoms of that element that it already has: 3; its other ligands, which are O atoms: 0; the atoms of that element on the cell's terrace: 1)", "what_changes": "the metal and its face", "here": "Rh on Rh(111)"}, {"series": "A metal's adatom takes a ligand from the terrace and desorbs (the metal and its face: Rh on Rh(111); the element that it takes: F; its other ligands, which are O atoms: 0; the atoms of that element on the cell's terrace: 1)", "what_changes": "the atoms of that element that it already has", "here": 3}, {"series": "A metal's adatom takes a ligand from the terrace and desorbs (the metal and its face: Rh on Rh(111); the element that it takes: F; the atoms of that element that it already has: 3; its other ligands, which are O atoms: 0)", "what_changes": "the atoms of that element on the cell's terrace", "here": 1}], "method": {"slab": "The slab was cut from the bulk crystal, with 4 atomic layers. The lowest 2 are held at the bulk's places. For this record DFT relaxed all but the 32 held atoms of the slab's 69 (Rh₆₅F₄), in a periodic cell of 10.71 by 10.71 Å at 120° (0.99 nm²) that is 22.5 Å high.", "dft": "Plane-wave PAW DFT, with a cutoff of 570 eV (around which the plane waves fade out), a 3×3 mesh of k-points centred on Γ, Gaussian smearing of 0.2 eV and a dipole correction. Each gas is one molecule in a box, at the same cutoff. Structures were converged on r²SCAN+rVV10's own forces, to 0.03 eV/Å unless a doubt says otherwise, by our optimiser, in which a learned potential only chooses the next point. Each energy is then a single point with a search for lower electronic states, magnetic ones included. That search keeps the metal's magnetic order.", "search": "Paths were searched with the potential PET-MAD (PET-MAD-S 1.6, learned from r²SCAN without spin), with D3(BJ) added. From 2 choices of reacting atoms it relaxed 128 poses with the bonds half made, tried to climb from 29 of them to saddles, and drove the bonds from 10 other starts, and found 14 paths, repeats included. The choices were of these sorts: with F pulled along the terrace; with F pulled off the terrace. 4 of the lowest paths were then tried in DFT. The record gives the lowest, preferring those without side reactions. Each saddle has a negative curvature in DFT, and was followed down on both sides. A lower path, or another reaction altogether, may exist. Beside those counts, a second search from 38 new starts, with another learned potential, offered DFT one further path. The path leaves out a move of over 1 Å on the terrace. So a learned potential tried 261 hops, turns and uptakes, in search of a whole route, with any minima that the terrace's symmetry or an exchange of like atoms relates taken as one. DFT sized 1 route, by a few steps of relaxation at new minima, and across the proposed modes of new saddles.", "zero_point_terms": "They are harmonic, from the vibrations of 9 atoms at and around the reacting bonds, with all the others held.", "warnings": "The optimiser's points go through the program's interface for dynamics, which can warn of a trajectory's energy whenever the search jumps to an unrelated structure. A real change of electronic state at a given structure shows against its single point, and is then listed as a doubt."}, "known_errors": ["This sort of step hasn't been checked against measurements. In a related check of 14 measured bonds of H, O, Cl and I atoms to metals, r²SCAN+rVV10 overbound by a mean 12% (28% in the four with a halogen), where RPBE erred by 5%.", "In 25 such steps whose site and path were searched again, from other seeds and harder, the barrier moved by a mean 0.09 eV (16%). It fell by 0.1 to 0.2 eV in four, and rose by 0.1 to 0.5 eV in six. ", "Energies are electronic ones, extrapolated to no smearing, with no zero-point, thermal or entropy terms and no spin–orbit coupling. They hold for this slab and coverage, and the slab's size wasn't varied for this case.", "The adatom stands for one that a step edge, an ion or earlier etching has supplied, and the cost of making it isn't included. Real metals often etch through a thicker reacted layer, or as dimers and trimers, which weren't calculated."], "doubts": ["The leaving molecule has an open shell, for which semilocal DFT without spin–orbit coupling is less sure. That bears only on the energies to the gas.", "Some of these results are doubtful; see the notes after them."], "reacting_bonds": {"mechanism_searched": "The adatom binds one more F, which may also stay bound to the terrace. The path ends at the adsorbed RhF₄, if that has a minimum, and the desorption is then given only as an energy.", "bonds_to_form": ["Rh65–F69"], "bonds_free_to_break_or_stay": ["Rh58–F69", "Rh62–F69"]}, "outcome": "One saddle was found on the path. The step's largest rise is from the path's end to the products apart. The barrier counts from before a move of 4.3 Å to the path's start, whose own saddle wasn't located. At the path's end the new ligand is on 1 terrace atom.", "values": [{"quantity": "barrier", "definition": "The energy of the saddle less that of the surface before the step. The path itself starts 0.17 eV above the latter, and no saddle between those two was converged.", "eV": {"r²SCAN+rVV10": 0.44, "rev-vdW-DF2": 0.44, "RPBE": 0.39}, "agreement": "The slab's 2 methods with dispersion span 0.00 eV, or 0% of r²SCAN+rVV10's value.", "zero_point_term_to_add_eV": {"r²SCAN+rVV10": -0.02}}, {"quantity": "reverse barrier", "definition": "The energy of the saddle less that of the path's end.", "eV": {"r²SCAN+rVV10": 0.6, "rev-vdW-DF2": 0.45, "RPBE": 0.29}, "agreement": "The slab's 2 methods with dispersion span 0.15 eV, or 25% of r²SCAN+rVV10's value.", "zero_point_term_to_add_eV": {"r²SCAN+rVV10": -0.03}}, {"quantity": "largest rise", "definition": "Each method's own largest rise from one state to a later one, between the reactants and the products, among the states that it calculated. In r²SCAN+rVV10 it's from the path's end to the products apart.", "eV": {"r²SCAN+rVV10": 4.3, "rev-vdW-DF2": 3.75, "RPBE": 2.35}, "agreement": "The slab's 2 methods with dispersion span 0.55 eV, or 13% of r²SCAN+rVV10's value.", "zero_point_term_to_add_eV": {"r²SCAN+rVV10": -0.01}}, {"quantity": "reaction energy", "definition": "The energy of the products apart less that of the surface before the step. It's negative where the step releases energy. The surface after was relaxed from this path's end, and may not be in its lowest form.", "eV": {"r²SCAN+rVV10": 4.14, "rev-vdW-DF2": 3.73, "RPBE": 2.35}, "agreement": "The slab's 2 methods with dispersion agree on the sign, and span 0.41 eV, or 10% of r²SCAN+rVV10's value. RPBE, without dispersion, has the same sign as r²SCAN+rVV10.", "zero_point_term_to_add_eV": {"r²SCAN+rVV10": 0.0}}, {"quantity": "reaction energy before anything leaves", "definition": "The energy of the path's end less that of the surface before the step. The path's end may not be the adsorbed product's lowest form.", "eV": {"r²SCAN+rVV10": -0.16, "rev-vdW-DF2": -0.01, "RPBE": 0.1}, "zero_point_term_to_add_eV": {"r²SCAN+rVV10": 0.01}}, {"quantity": "desorption energy of what leaves", "definition": "The energy of the products apart less that of the path's end. It includes the surface's relaxation afterwards, and no barrier to it was searched for. The path's end may not be the adsorbed product's lowest form.", "eV": {"r²SCAN+rVV10": 4.3, "rev-vdW-DF2": 3.75, "RPBE": 2.25}, "agreement": "The slab's 2 methods with dispersion agree on the sign, and span 0.55 eV, or 13% of r²SCAN+rVV10's value. RPBE, without dispersion, has the same sign as r²SCAN+rVV10.", "zero_point_term_to_add_eV": {"r²SCAN+rVV10": -0.01}}, {"quantity": "reaction energy to the lowest adsorbed product found", "definition": "The energy of the lowest adsorbed product of a separate search, to which no path was calculated, less that of the surface before the step. In it the adatom is on 1 terrace atom, and has F at 2.01 Å (on 1 terrace atom), F at 2.01 Å (on 1 terrace atom), F at 2.01 Å (on 1 terrace atom) and F at 2.01 Å (on 1 terrace atom).", "eV": {"r²SCAN+rVV10": -0.4, "rev-vdW-DF2": -0.2, "RPBE": -0.07}, "agreement": "The slab's 2 methods with dispersion agree on the sign, and span 0.20 eV, or 50% of r²SCAN+rVV10's value. RPBE, without dispersion, has the same sign as r²SCAN+rVV10."}, {"quantity": "desorption energy from the lowest adsorbed product found", "definition": "The energy of the products apart less that of this adsorbed product. No barrier to it was searched for.", "eV": {"r²SCAN+rVV10": 4.53, "rev-vdW-DF2": 3.93, "RPBE": 2.42}, "agreement": "The slab's 2 methods with dispersion agree on the sign, and span 0.60 eV, or 13% of r²SCAN+rVV10's value. RPBE, without dispersion, has the same sign as r²SCAN+rVV10."}], "rate_constants": {"about": "log₁₀ of rates in s⁻¹ over one saddle at one site, by harmonic transition-state theory. Each takes its method's energies, and r²SCAN+rVV10's quantum vibrations of the atoms that the zero-point terms cover, with those under 50 cm⁻¹ raised to that. The spread is that of the methods with dispersion. It isn't the whole error, since tunnelling, other paths, anharmonic motion and the other atoms' entropy are left out. None is given where a barrier is too low for the theory, or from a molecule that the method binds by under 3kT. They haven't been checked against measurements, and aren't rates of growth or etching.", "tables": [{"of": "From the surface before the step over the saddle. The products lie above this saddle, so the whole step can be far slower.", "rates": [{"celsius": 25, "log10_per_second": {"r²SCAN+rVV10": 5.9, "rev-vdW-DF2": 5.8, "RPBE": 6.7}, "spread_in_decades": 0.1}, {"celsius": 250, "log10_per_second": {"r²SCAN+rVV10": 9.0, "rev-vdW-DF2": 9.0, "RPBE": 9.5}, "spread_in_decades": 0.0}, {"celsius": 600, "log10_per_second": {"r²SCAN+rVV10": 10.7, "rev-vdW-DF2": 10.7, "RPBE": 11.0}, "spread_in_decades": 0.0}]}, {"of": "Backwards from the path's end over the saddle.", "rates": [{"celsius": 25, "log10_per_second": {"r²SCAN+rVV10": 3.6, "rev-vdW-DF2": 6.1, "RPBE": 8.9}, "spread_in_decades": 2.5}, {"celsius": 250, "log10_per_second": {"r²SCAN+rVV10": 8.0, "rev-vdW-DF2": 9.4, "RPBE": 11.0}, "spread_in_decades": 1.4}, {"celsius": 600, "log10_per_second": {"r²SCAN+rVV10": 10.3, "rev-vdW-DF2": 11.1, "RPBE": 12.1}, "spread_in_decades": 0.8}]}]}, "notes": ["In rev-vdW-DF2 the atoms' moments differ much from r²SCAN+rVV10's in the surface before the step, the saddle, the path's end and the surface after the step.", "In RPBE the atoms' moments differ much from r²SCAN+rVV10's in the surface before the step, the saddle, the path's end and the surface after the step."], "states": {"about": "All of these are r²SCAN+rVV10's, unless a key names another method. An atom's number is its place in the cell, and a bonded neighbour is any atom within about 1.3 times the sum of the covalent radii, which at a saddle can be a mere contact. Energies count from the surface before the step, with any arriving gas far away. An imaginary wavenumber is from DFT's curvature along a direction that the optimiser's model gave, so its size is a lower limit. Atoms' moments are Hirshfeld's. Where a molecule has no bound empty level, its LUMO is a state of its box. A d band's centre is taken from 10 eV below the Fermi level to 5 eV above. The dipole is the whole cell's, and is positive where its positive end is on top.", "in_order": [{"state": "the surface before the step", "is": "a minimum", "energy_eV": 0.0, "lengths_Å": {"Rh65–F69": 4.66, "Rh58–F69": 3.48, "Rh62–F69": 2.2}, "bonded_neighbours_Å": {"Rh58": "9 Rh at 2.63 to 2.71", "Rh62": "F69 2.20, 9 Rh at 2.59 to 2.73", "Rh65": "F66 1.87, F67 2.00, F68 2.01, Rh56 2.45, Rh53 2.45, Rh52 3.03", "F69": "Rh62 2.20, Rh51 2.21, Rh63 2.23"}, "bader_charges_e": {"Rh58": 0.0, "Rh62": 0.15, "Rh65": 0.98, "F69": -0.62}, "moments_muB": {"cell": 1.24, "Rh58": -0.46, "Rh62": -0.29, "Rh65": -0.34, "F69": -0.02}, "work_function_eV": 6.55, "d_band_centres_from_the_fermi_level_eV": {"Rh58": -1.97, "Rh62": -2.03, "Rh65": -1.74}, "cell's_moment_by_method_muB": {"r²SCAN+rVV10": 1.2, "rev-vdW-DF2": 0.0, "RPBE": 0.0}, "dipole_e_Å": -0.73}, {"state": "the path's start", "is": "a minimum", "energy_eV": 0.17, "lengths_Å": {"Rh65–F69": 3.58, "Rh58–F69": 2.13, "Rh62–F69": 4.37}, "other_bonds_since_the_reactants": "Rh54–F69 formed, and Rh51–F69 and Rh63–F69 parted"}, {"state": "the saddle", "is": "a saddle", "energy_eV": 0.44, "lengths_Å": {"Rh65–F69": 2.6, "Rh58–F69": 2.79, "Rh62–F69": 4.89}, "angles_deg": {"Rh58–F69–Rh65": 105, "Rh62–F69–Rh65": 85}, "imaginary_wavenumber_per_cm": 158, "bonded_neighbours_Å": {"Rh58": "9 Rh at 2.62 to 2.73", "Rh62": "9 Rh at 2.65 to 2.68", "Rh65": "F66 1.89, F68 2.01, F67 2.01, Rh56 2.44, Rh53 2.60, Rh52 3.15", "F69": "Rh53 2.05"}, "bader_charges_e": {"Rh58": 0.05, "Rh62": -0.02, "Rh65": 1.1, "F69": -0.64}, "moments_muB": {"cell": 0.53, "Rh58": -0.47, "Rh62": -0.43, "Rh65": -0.57, "F69": -0.04}, "work_function_eV": 6.37, "dipole_e_Å": -0.63, "other_bonds_since_the_reactants": "Rh53–F69 formed, and Rh51–F69 and Rh63–F69 parted"}, {"state": "the path's end", "is": "a minimum", "energy_eV": -0.16, "lengths_Å": {"Rh65–F69": 1.98, "Rh58–F69": 3.23, "Rh62–F69": 5.13}, "bonded_neighbours_Å": {"Rh58": "9 Rh at 2.64 to 2.71", "Rh62": "9 Rh at 2.64 to 2.68", "Rh65": "F66 1.98, F69 1.98, F68 2.00, F67 2.00, Rh53 2.60, Rh56 2.61", "F69": "Rh65 1.98, Rh53 2.20"}, "bader_charges_e": {"Rh58": 0.01, "Rh62": -0.02, "Rh65": 1.12, "F69": -0.62}, "moments_muB": {"cell": 0.67, "Rh58": -0.49, "Rh62": -0.44, "Rh65": -0.3, "F69": -0.03}, "work_function_eV": 5.72, "dipole_e_Å": -0.27, "other_bonds_since_the_reactants": "Rh53–F69 and Rh56–F66 formed, and Rh51–F69 and Rh63–F69 parted"}, {"state": "the surface after the step", "is": "a minimum", "bonded_neighbours_Å": {"Rh58": "9 Rh at 2.66 to 2.68", "Rh62": "9 Rh at 2.66 to 2.68"}, "bader_charges_e": {"Rh58": -0.05, "Rh62": -0.05}, "moments_muB": {"cell": 0.5, "Rh58": -0.46, "Rh62": -0.46}, "work_function_eV": 5.22, "cell's_moment_by_method_muB": {"r²SCAN+rVV10": 0.5, "rev-vdW-DF2": 0.0, "RPBE": 0.0}, "dipole_e_Å": 0.01}, {"state": "the leaving gas", "is": "a molecule of RhF₄", "lengths_Å": {"Rh65–F69": 1.83}, "bonded_neighbours_Å": {"Rh65": "F67 1.83, F68 1.83, F66 1.83, F69 1.83", "F69": "Rh65 1.83"}, "bader_charges_e": {"Rh65": 1.91, "F69": -0.48}, "moments_muB": {"molecule": 3.0, "Rh65": 1.96, "F66": 0.26, "F67": 0.26, "F68": 0.26}, "homo_lumo_gap_eV": {"r²SCAN+rVV10": 1.62}}]}, "structures": {"about": "Positions in Å of the reacting groups and the atoms that hold them, with the vacuum along +z. The minima and saddles are r²SCAN+rVV10's. The slab is periodic in its plane, so two bonded atoms may be printed a cell apart.", "the path's start": "Rh52 1.31 3.84 12.54; Rh53 2.68 6.19 12.51; Rh54 1.34 8.52 12.53; Rh56 4.06 3.83 12.54; Rh57 5.39 6.20 12.54; Rh58 4.01 8.55 12.52; Rh62 6.71 8.51 12.49; Rh65 3.30 4.98 14.56; F66 3.37 4.95 16.43; F67 1.57 3.97 14.59; F68 5.02 6.01 14.57; F69 2.68 8.48 14.18", "the saddle": "Rh52 1.31 3.85 12.55; Rh53 2.67 6.22 12.53; Rh54 1.32 8.51 12.51; Rh56 4.04 3.85 12.52; Rh57 5.40 6.20 12.55; Rh58 4.04 8.54 12.49; Rh62 6.71 8.52 12.49; Rh65 3.42 4.89 14.63; F66 4.05 3.82 16.05; F67 1.66 3.93 14.61; F68 5.14 5.93 14.60; F69 2.35 7.24 14.28", "the path's end": "Rh52 1.31 3.85 12.57; Rh53 2.63 6.23 12.52; Rh54 1.32 8.53 12.48; Rh56 4.03 3.80 12.52; Rh57 5.38 6.20 12.55; Rh58 4.02 8.54 12.49; Rh62 6.70 8.51 12.49; Rh65 3.38 5.05 14.71; F66 4.36 3.34 14.64; F67 1.64 4.05 14.64; F68 5.11 6.05 14.64; F69 2.39 6.76 14.64"}, "notes_on_the_results": {"doubts": ["Another form of this site rearranged as DFT relaxed it, and ended 0.20 eV below the one from which the first paths were sought.", "In r²SCAN+rVV10 this slab is slightly lower with weak magnetic moments, which are probably an artefact of the functional."]}, "run_times": ["search for an adatom's site with the learned potential PET-MAD and D3(BJ), 2 runs (69 atoms): 532 to 578 s each on 16 vCPUs (AMD EPYC, Intel Xeon).", "r²SCAN+rVV10 relaxation, with the learned potential PET-MAD choosing the steps, 13 runs (64 to 69 atoms): 165 to 3,943 s each on 16 vCPUs (AMD EPYC, AMD EPYC 9755, Intel Xeon).", "r²SCAN+rVV10 single point, with a search for lower electronic states, 15 runs (64 to 69 atoms): 740 to 7,336 s each on 16 vCPUs (AMD EPYC, AMD EPYC 9755, Intel Xeon, Intel Xeon 6975P-C).", "r²SCAN+rVV10 relaxations of a molecule in the DFT code, from several shapes and spins (5 atoms): 1,408 s on 8 vCPUs (AMD EPYC).", "search for the step's paths with the learned potential PET-MAD and D3(BJ) (69 atoms): 4,032 s on 16 vCPUs (AMD EPYC).", "starts for a second search with the learned potential PET-MAD and D3(BJ) (69 atoms): 423 s on 8 vCPUs (AMD EPYC).", "searches for saddles and their ends with a learned potential, and not DFT, 6 runs (69 atoms): 86 to 211 s each on one shared H100.", "single points on a second search's paths with the learned potential PET-MAD and D3(BJ) (69 atoms): 55 s on 4 vCPUs (AMD EPYC).", "r²SCAN+rVV10 search for saddles and their ends in the DFT code, with the learned potential PET-MAD choosing the steps (69 atoms): 6,527 s on 16 vCPUs (AMD EPYC).", "r²SCAN+rVV10 relaxation of a molecule in the DFT code, with the learned potential PET-MAD choosing the steps, 3 runs (5 atoms): 61 to 228 s each on 8 vCPUs (AMD EPYC).", "r²SCAN+rVV10 single point of a molecule in the DFT code, with a search for lower electronic states, 3 runs (5 atoms): 37 to 55 s each on 8 vCPUs (AMD EPYC, Intel Xeon).", "rev-vdW-DF2 single point of a molecule in the DFT code, with a search for lower electronic states (5 atoms): 46 s on 8 vCPUs (AMD EPYC 9755).", "RPBE single point of a molecule in the DFT code, with a search for lower electronic states (5 atoms): 25 s on 8 vCPUs (AMD EPYC 9755).", "rev-vdW-DF2 single point, with a search for lower electronic states, 2 runs (69 atoms): 366 to 496 s each on 16 vCPUs (AMD EPYC 9755, Intel Xeon 6975P-C).", "RPBE single point, with a search for lower electronic states, 2 runs (69 atoms): 441 to 469 s each on 16 vCPUs (AMD EPYC 9755).", "rev-vdW-DF2 single points on 3 structures in the DFT code, with a search for lower electronic states (69 atoms): 824 s on 16 vCPUs (AMD EPYC).", "RPBE single points on 3 structures in the DFT code, with a search for lower electronic states (69 atoms): 743 s on 16 vCPUs (AMD EPYC).", "r²SCAN+rVV10 force constants by finite differences in the DFT code, 4 runs (64 to 69 atoms): 3,514 to 6,120 s each on 16 vCPUs (AMD EPYC, AMD EPYC 9755, Intel Xeon).", "r²SCAN+rVV10 force constants by finite differences in the DFT code (5 atoms): 511 s on 8 vCPUs (AMD EPYC 9755).", "relaxations with a learned potential, and not DFT (69 atoms): 1 s on one shared H100.", "r²SCAN+rVV10 rough relaxation of a proposed saddle across its mode in the DFT code, with the learned potential PET-MAD choosing the steps, 3 runs (69 atoms): 1,398 to 2,788 s each on 16 vCPUs (AMD EPYC 9755).", "r²SCAN+rVV10 rough relaxation of a proposed minimum in the DFT code, with the learned potential PET-MAD choosing the steps, 2 runs (69 atoms): 1,153 to 1,176 s each on 16 vCPUs (AMD EPYC 9755)."]}